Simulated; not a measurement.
{"formula": "BaSnO3", "space_group": "Pm-3m", "property": "the bulk modulus, at the volume where the RPA's energy is least", "method": {"name": "the RPA on the bulk modulus, starting from the crystal as relaxed in r²SCAN", "program": "VASP 6.6.1; our DFT code", "by_quantity": ["bulk modulus: RPA"], "in_general": "Exact exchange plus correlation in the random-phase approximation (RPA), on r²SCAN's orbitals, at five volumes, without vibrations. The ground state's own method gives the curve's shape. Against measurements listed by Goldzak et al. (2022) and Levämäki et al. (2014), it missed on average by 2% for seven simple insulators, 4% for ten nonmagnetic transition metals and 7% for five soft metals. r²SCAN missed by 3, 8 and 6%. VASP gives the exchange and correlation energies, or our DFT code for a soft metal, and in a check the other repeats them. Our own scripts choose the cells, combine and extrapolate the runs, and fit the curve.", "caveats": ["The error is judged from the energies' scatter and their changes with the settings, and from the error of the volume, on which a modulus depends steeply. It leaves out the RPA's own error."]}, "notes": ["VASP calculated the energy by the RPA, with exact exchange, on r²SCAN's orbitals, at 11.55, 12.44, 13.41, 14.46 and 15.59 Å³ per atom.", "The error is judged from the energies' scatter and their changes with the settings, and from the error of the volume, on which a modulus depends steeply. It leaves out the RPA's own error. The calculations went as far as 64 k-points."], "structure": {"cell": {"a": 4.131}, "sites": [["Ba", "1a", 0, 0, 0], ["Sn", "1b", 0.5, 0.5, 0.5], ["O", "3c", 0, 0.5, 0.5]], "relaxed_in": "r²SCAN", "starting_structure": "a measured one from the Crystallography Open Database"}, "values": {"bulk_modulus_by_the_RPA_in_GPa": 166}, "notes_on_the_results": {"notes": ["Bulk modulus by the RPA: 166 ± 8 GPa, at zero pressure and without vibrations. That is at 13.95 Å³ per atom, where its energy is least.", "From the same cells r²SCAN gives 158 GPa, at its own 14.10 Å³ per atom, and 167 at the RPA's volume. The two methods' own moduli differ by no more than the error, so this doesn't settle which is the larger.", "At those volumes the RPA's energy lies 296, 93, 0, 0 and 69 meV per atom above the lowest of them, and r²SCAN's figures are 330, 118, 14, 0 and 59.", "r²SCAN's curve is scaled and tilted to fit the RPA's energies, which scatter about it by 1.5 meV per atom. The symmetry is kept, so nothing here tests whether the crystal is stable."], "on_the_method": {"uncertainty_of_the_calculation": {"bulk modulus": "8 GPa"}}}, "run_times": {"this_calculation": ["Our DFT code, r²SCAN relaxation in a fixed cell, 7 runs (5 atoms, 9×9×9 k-mesh, 1 step): 4 to 12 s each on 4 vCPUs (Intel Xeon), summing to 44 s."]}}